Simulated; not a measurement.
{"formula": "Mg2NiIr3Ge4", "space_group": "P-4m2", "property": "optical response and colour of a metal", "method": {"name": "r²SCAN", "program": "dft", "known_error": "In our tests on 21 metals, its reflectance near 633 nm missed the measured one by 4 percentage points in the median, but by 19 to 28 in copper, TiN and AuAl₂, and in an earlier test by 38 in VN."}, "notes": ["The spectrum is that of independent particles, without local fields or spin–orbit coupling. The free electrons' damping isn't calculated, but taken as 0.1 eV. The transitions between bands are smeared by 0.1 eV, and their lifetimes, which would smooth peaks and dips, are left out.", "A reflectance is a flat surface's at normal incidence, and the colour is that of its mirror reflection in daylight. They and ε are means over polarisations. The film is free-standing and has that mean ε, and the sunlight is AM1.5G. The sphere is far smaller than the wavelength, and a value for a range is a mean over photon energy.", "The lowest plasmon is taken as the first energy at which ε₁ rises through zero with an ε₂ under 2, or under 5 if that zero is sharp. The strongest peak of energy loss can lie far higher. Over 8 eV ε₁ often grazes zero, so the plasmon can be many eV wide, and another zero could have counted. Its energy hasn't been tested against measurement."], "values": {"unscreened_plasma_energy_of_free_electrons_eV": 3.84, "least_unscreened_plasma_energy_over_polarisations_eV": 2.88, "polarisation_of_plasmon_and_onset": "across c", "lowest_plasmon_eV": 18.4, "interband_onset_eV": null, "reflectance_percent": {"450 nm": 52, "550 nm": 59, "633 nm": 56, "650 nm": 56}, "permittivity_at_633_nm": {"ε1": -2.9, "ε2": 21}, "interband_ε2": {"0.5 eV": 80, "0.75 eV": 62, "1 eV": 35, "1.25 eV": 30, "1.5 eV": 27, "2 eV": 21, "3 eV": 9.3, "5 eV": 6.3}, "plasmonic_quality_−ε1/ε2_at_633_nm": 0.14, "colour_CIELAB": {"L*": 81, "a*": -4, "b*": 6, "C*": 7}, "sunlight_absorbed_by_an_opaque_piece_percent": 39, "daylight_through_a_10_nm_film_percent": 24, "width_of_hyperbolic_range_eV": 0.0, "absorption_of_a_small_sphere_in_water_um2_per_um3": {"400 to 700 nm": 20, "700 to 1350 nm": 5.2}, "mean_interband_ε2_from_800_to_2500_nm": 45}, "structure": {"cell": {"a": 3.898, "c": 10.78}, "sites": [["Mg", "2g", 0, 0.5, 0.242], ["Ni", "1a", 0, 0, 0], ["Ir", "1b", 0.5, 0.5, 0], ["Ir", "2g", 0, 0.5, 0.6418], ["Ge", "1c", 0.5, 0.5, 0.5], ["Ge", "1d", 0, 0, 0.5], ["Ge", "2g", 0, 0.5, 0.867]], "relaxed_in": "r²SCAN", "starting_structure": "a guess, made by putting other elements into a known structure and scaling its cell"}, "ground_state": {"method": "r²SCAN", "program": "dft", "energy_above_hull_meV_per_atom": 109, "magnetic_order": "none"}, "notes_on_the_results": {"notes": ["The free electrons' plasma energy is 3.84 eV (4.2 across c and 2.9 along c). The plasmon is given for light polarised across c, where the crystal conducts best. That polarisation's ε₁ first rises through zero at 3.50 eV, but with an ε₂ of 8.0 that is too damped to count as a plasmon. The lowest zero that is sharp, or has little loss, is the plasmon at 18.40 eV.", "Up to 8 eV, the mean ε₂ of the transitions between bands has a local peak of 8.9 at 7.1 eV. For light polarised across c, the ε₂ of the transitions between bands is already over 1 at 0.3 eV, the lowest energy that is looked at, so no onset is given. A clear window, in which it stays under 1 just above the plasmon, is looked for only where the plasmon lies under 5 eV.", "At 633 nm, by axis, ε is −1.2 + 17i across c and −6.3 + 28i along c. Depending on the polarisation, it reflects 52% across c and 63% along c, a contrast of 11 points.", "The absorption of a small sphere of it in water has no strong, clear peak between 0.5 and 5 eV, but rises to 54 μm² per μm³ by 5 eV. The sphere's plasmon needs ε₁ near −3.5 and a small ε₂.", "From 6.19 eV to 7.11 eV, ε₁ is negative for one polarisation and positive for another, and that is the widest of several such stretches. But to count as hyperbolic it has to be larger in size than ε₂ in both, and no such range is 0.05 eV wide. Within that stretch it comes nearest at 6.36 eV, where ε is 2.4 + 7.5i across c and −0.99 + 7.2i along c."]}, "run_times": {"this_property": ["r²SCAN single point with independent-particle optics (10 atoms, 384 k-points, 192-point k-mesh for the optics, 146 bands, k·p interpolation between the k-points): 97 s on 4 vCPUs (AMD EPYC)."]}}